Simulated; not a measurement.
{"formula": "Ca2LaBiO6", "space_group": "R-3", "property": "infrared spectrum", "method": {"name": "r²SCAN, from the harmonic vibrations at Γ and the Born charges", "program": "dft", "known_error": "In our tests of r²SCAN on 200 measured infrared and Raman lines of 41 crystals, half of the frequencies were within 1.6% and nine in ten within 7%, soft ones worst, but no intensity was compared with a measurement."}, "notes": ["By symmetry, the optical modes are 4Ag + 4Eg, seen in Raman spectra alone; and 5Au + 5Eu, seen in infrared spectra alone.", "Only a few kinds of bond are examined in naming a mode's motion, so it may also stretch others.", "The lines are at their harmonic, transverse frequencies. Stability away from Γ wasn't calculated. Intensities are areas, averaged over directions and for a mole of the formula as it's written. A relative one has the largest as 100, and is null where symmetry forbids the line. Brackets give the direction of the field that is absorbed. Only the main shares of the kinetic energy are given.", "The values leave out spin–orbit coupling.", "The remaining notes are on the crystal's structure and ground state.", "The gap in r²SCAN is typically 20 to 30% too narrow, by our tests."], "values": {"infrared_active_lines": 10, "strongest_line_cm-1": 340, "its_intensity_km_per_mol": 2757, "total_intensity_km_per_mol": 8062, "highest_polar_longitudinal_frequency_cm-1": 620, "lines": [{"frequency_cm-1": 126, "symmetry": "Au (∥ c)", "relative_intensity": 2, "raman_active": false, "kinetic_energy": "La 69%, Ca 16%"}, {"frequency_cm-1": 155, "symmetry": "Eu (⊥ c)", "relative_intensity": 21, "raman_active": false, "kinetic_energy": "La 47%, Bi 29%, O 17%"}, {"frequency_cm-1": 175, "symmetry": "Ag", "relative_intensity": null, "raman_active": true, "kinetic_energy": "Ca 97%"}, {"frequency_cm-1": 187, "symmetry": "Eg", "relative_intensity": null, "raman_active": true, "kinetic_energy": "O 73%, Ca 27%", "motion": "turns BiO₆ groups"}, {"frequency_cm-1": 190, "symmetry": "Au (∥ c)", "relative_intensity": 34, "raman_active": false, "kinetic_energy": "Ca 53%, O 44%"}, {"frequency_cm-1": 192, "symmetry": "Eu (⊥ c)", "relative_intensity": 15, "raman_active": false, "kinetic_energy": "O 56%, Ca 29%", "motion": "bends BiO₆ groups"}, {"frequency_cm-1": 225, "symmetry": "Eu (⊥ c)", "relative_intensity": 3, "raman_active": false, "kinetic_energy": "O 37%, Ca 31%, Bi 20%"}, {"frequency_cm-1": 262, "symmetry": "Au (∥ c)", "relative_intensity": 9, "raman_active": false, "kinetic_energy": "Bi 47%, O 36%, Ca 15%", "motion": "bends BiO₆ groups"}, {"frequency_cm-1": 264, "symmetry": "Eg", "relative_intensity": null, "raman_active": true, "kinetic_energy": "Ca 72%, O 28%"}, {"frequency_cm-1": 313, "symmetry": "Au (∥ c)", "relative_intensity": 16, "raman_active": false, "kinetic_energy": "O 97%", "motion": "bends BiO₆ groups"}, {"frequency_cm-1": 326, "symmetry": "Ag", "relative_intensity": null, "raman_active": true, "kinetic_energy": "O 100%", "motion": "turns BiO₆ groups"}, {"frequency_cm-1": 340, "symmetry": "Eu (⊥ c)", "relative_intensity": 100, "raman_active": false, "kinetic_energy": "O 75%, Ca 17%", "motion": "bends BiO₆ groups"}, {"frequency_cm-1": 359, "symmetry": "Ag", "relative_intensity": null, "raman_active": true, "kinetic_energy": "O 97%", "motion": "bends BiO₆ groups"}, {"frequency_cm-1": 377, "symmetry": "Eg", "relative_intensity": null, "raman_active": true, "kinetic_energy": "O 99%", "motion": "bends BiO₆ groups"}, {"frequency_cm-1": 468, "symmetry": "Eg", "relative_intensity": null, "raman_active": true, "kinetic_energy": "O 100%", "motion": "stretches Bi–O antisymmetrically"}, {"frequency_cm-1": 494, "symmetry": "Eu (⊥ c)", "relative_intensity": 62, "raman_active": false, "kinetic_energy": "O 97%", "motion": "stretches Bi–O antisymmetrically"}, {"frequency_cm-1": 513, "symmetry": "Au (∥ c)", "relative_intensity": 32, "raman_active": false, "kinetic_energy": "O 97%", "motion": "stretches Bi–O antisymmetrically"}, {"frequency_cm-1": 621, "symmetry": "Ag", "relative_intensity": null, "raman_active": true, "kinetic_energy": "O 100%", "motion": "stretches Bi–O symmetrically"}]}, "structure": {"cell": {"a": 6.012, "c": 14.76}, "sites": [["Ca", "6c", 0, 0, 0.2837], ["La", "3a", 0, 0, 0], ["Bi", "3b", 0, 0, 0.5], ["O", "18f", 0.0223, 0.2892, 0.5874]], "relaxed_in": "r²SCAN", "starting_structure": "a calculated one from the Alexandria database"}, "ground_state": {"method": "r²SCAN", "program": "dft", "energy_above_hull_meV_per_atom": 71, "magnetic_order": "none"}, "notes_on_the_results": {"notes": ["The Born charges, as means over directions and each element's atoms, are 2.35 for Ca, 4.40 for La, 4.82 for Bi and −2.32 for O. A line's dipole needn't follow from the mean Born charges, since their principal values run from −3.35 to −1.67 for O.", "The remaining notes are on the crystal's structure and ground state.", "The crystal lies 71 meV per atom above another structure of this formula, one from our own calculations in space group P2_1."]}, "run_times": {"this_property": ["r²SCAN DFPT Γ-point phonons, permittivity and Born charges with their ground state (10 atoms, 4×4×4 k-mesh, further k-points of its own for the field's response): 12 s on 16 vCPUs (AMD EPYC)."]}}